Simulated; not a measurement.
{"formula": "LaRh2Al9", "space_group": "I4_1/amd", "property": "plasma frequency and Fermi velocity", "method": {"name": "r²SCAN", "program": "The DFT code and BoltzTraP2 26.3.1", "known_error": "In our tests on 28 metals, its plasma frequencies missed the measured ones by 13% in the median and were mostly too high, most of all in the magnets Fe and FeSn, at 1.7 and 2.6 times the measured."}, "notes": ["BoltzTraP2 interpolated the bands from 2615 irreducible k-points. The sums over the Fermi surface are at 300 K, without spin–orbit coupling. The plasma frequency is Drude's, unscreened. All electrons are taken to have one mean free path λ, which isn't calculated. Correlations that make electrons heavier are left out."], "values": {"plasma_frequency_eV": 2.27, "rms_fermi_velocity_1e5_m_per_s": 2.93, "resistivity_times_mean_free_path_1e-16_ohm_m2": 31.2, "lowest_plasma_frequency_eV": 1.75, "highest_plasma_frequency_eV": 3.04, "resistivity_times_mean_free_path_along_best_axis_1e-16_ohm_m2": 18.8, "resistivity_times_mean_free_path_along_worst_axis_1e-16_ohm_m2": 46.6}, "structure": {"origin_choice": 2, "cell": {"a": 10.691, "c": 7.014}, "sites": [["La", "4a", 0, 0.75, 0.125], ["Rh", "8d", 0, 0, 0.5], ["Al", "4b", 0, 0.25, 0.375], ["Al", "32i", 0.1229, 0.0483, 0.1887]], "relaxed_in": "r²SCAN", "starting_structure": "a calculated one from the Alexandria database"}, "ground_state": {"method": "r²SCAN", "program": "dft", "energy_above_hull_meV_per_atom": 10, "magnetic_order": "none"}, "notes_on_the_results": {"notes": ["The plasma frequency is 1.75 eV in the ab plane and 3.04 along c, with a root mean square of 2.27. On their own k-mesh, these sums have 0.38 states per eV and atom at the Fermi level.", "The resistivity times λ is 46.6 × 10⁻¹⁶ Ω m² in the ab plane and 18.8 along c, with a harmonic mean of 31.2."]}, "run_times": {"this_property": ["r²SCAN single point with band energies, 13 runs (24 atoms, 108 k-points): from 11 s (bands at 29 k-points) to 56 s (bands at 943 k-points) on 16 vCPUs (AMD EPYC), summing to 7.3 min.", "BoltzTraP2, band interpolation and Boltzmann transport, 6 runs (24 atoms, 8 bands): from 3 s (29 irreducible k-points) to 55 s (2,615 irreducible k-points) on 4 vCPUs (AMD EPYC), summing to 74 s.", "Together these used 2.0 vCPU-hours."]}}